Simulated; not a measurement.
{"formula": "Ca2Au5Al2", "space_group": "P4/mmm", "property": "electric field gradients and quadrupole couplings", "method": {"name": "r²SCAN", "program": "dft", "known_error": "These runs use's own PAW data, which differ from the ground state's."}, "notes": ["The gradients are for atoms at rest. Vzz is the tensor's principal value of largest size. A coupling is the size of eQVzz/h, for the isotope's tabulated quadrupole moment Q (Stone, IAEA, INDC(NDS)-0833, 2021). A site's number counts its element's sites in the structure's order.", "Spin–orbit coupling is left out, which can move the gradients at and beside Au. In our tests it moved some heavy elements' by next to nothing, and Bi's in Bi₂Se₃ by over half."], "caution": "Some of these results are doubtful; see the notes after them.", "structure": {"cell": {"a": 4.599, "c": 8.646}, "sites": [["Ca", "1a", 0, 0, 0], ["Ca", "1b", 0, 0, 0.5], ["Au", "1c", 0.5, 0.5, 0], ["Au", "4i", 0, 0.5, 0.227], ["Al", "2h", 0.5, 0.5, 0.3473]], "relaxed_in": "r²SCAN", "starting_structure": "a calculated one from the Alexandria database"}, "values": {"sites": {"Ca1": {"Vzz_1e21_V_per_m2": 0.78, "asymmetry": 0.0, "isotope": "43Ca", "quadrupole_coupling_size_MHz": 0.772, "highest_NQR_line_MHz": 0.165}, "Ca2": {"Vzz_1e21_V_per_m2": -0.98, "asymmetry": 0.0, "isotope": "43Ca", "quadrupole_coupling_size_MHz": 0.971, "highest_NQR_line_MHz": 0.208}, "Au1": {"Vzz_1e21_V_per_m2": -2.92, "asymmetry": 0.0, "Vzz_axis": "along c (towards a neighbouring Al)", "isotope": "197Au", "quadrupole_coupling_size_MHz": 38.7, "highest_NQR_line_MHz": 19.3}, "Au2": {"Vzz_1e21_V_per_m2": -13.5, "asymmetry": 0.76, "Vzz_axis": "at right angles to c", "isotope": "197Au", "quadrupole_coupling_size_MHz": 179, "highest_NQR_line_MHz": 97.6}, "Al": {"Vzz_1e21_V_per_m2": 0.23, "asymmetry": 0.0, "isotope": "27Al", "quadrupole_coupling_size_MHz": 0.831, "highest_NQR_line_MHz": 0.249}}}, "ground_state": {"method": "r²SCAN", "program": "dft", "energy_above_hull_meV_per_atom": 86, "magnetic_order": "none"}, "notes_on_the_results": {"notes": ["At Au1, a coarser mesh of k-points changes the gradient by 11%.", "By Löwdin's projections in the DFT code, Au1's d orbitals hold 9.70 electrons, and dxy + dx²−y² − (dxz + dyz)/2 − dz² is +0.02, with z along the axis of Vzz; Au2's d orbitals hold 9.68 electrons, and dxy + dx²−y² − (dxz + dyz)/2 − dz² is +0.06, with z along the axis of Vzz. These counts move charge from anions to cations, so they compare only between sites with like neighbours, and to about 0.03 electron. A positive imbalance makes Vzz more positive, but uneven p orbitals, which aren't counted, often outweigh it.", "The gradient at Au1 and Au2 is less sure than the known error says. Those of linear gold(I) were 11 to 38% too small, and those of square-planar gold(III) up to 1.9 mm/s off, most of all where the measured one is near zero.", "At Ca1, Ca2 and Al, a coarser mesh of k-points may change the gradient by up to a quarter, or by 0.04 × 10²¹ V/m² where it is small."]}, "run_times": {"this_property": ["r²SCAN single point with electric field gradients (9 atoms, 2,250 k-points): 52 s on 4 vCPUs (Intel Xeon).", "r²SCAN single point with electric field gradients on a coarser k-mesh as a check (9 atoms, 980 k-points): 20 s on 4 vCPUs (Intel Xeon).", "r²SCAN single point (9 atoms, 486 k-points): 16 s on 4 vCPUs (AMD EPYC).", "Together these used 5.9 vCPU-minutes."]}}